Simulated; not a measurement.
{"film": "amorphous In–Ga–Zn oxide (In:Ga:Zn = 1:1:2)", "defect": "one added H", "method": "Plane-wave PAW DFT in VASP 6.6.1, with the potentials In_d, Ga_d_GW, Zn, O and H, at 450 eV, in a periodic amorphous cell of about 72 metal atoms, made self-consistent at the one k-point (¼, ¼, ¼). Each run begins with a rough one in PBEsol, which in a charged cell gives a BRMIX warning, as it starts from neutral atoms. Every run is a single point at a structure that r²SCAN relaxed in our DFT code, in a cell that a learned potential had quenched. A defect's structure is a minimum from a search about one site. It needn't be the lowest there, nor its charge the stable one. The cell has one defect for about 100 O, and a uniform background cancels any charge. Its O are matched to the perfect film's by the least movement, which also names any vacant site, and a distance from the defect is from the nearest of that site and its H. r²SCAN and LAK are meta-GGAs, and HSE06 is a screened hybrid. A shift is a core electron's binding energy, as XPS sees it, less its element's mean in the perfect cell. An initial-state shift has no hole, and is that of the depth of r²SCAN's 1s level, for the metals too. A shift with the hole comes from the cost in total energy of taking an electron from one atom's O 1s, In 3d, Ga 2p or Zn 2p shell and out of the cell, while the valence electrons relax, without spin, and the atoms and the other core electrons are held. That cost less the 1s level's depth is set against its mean over eight O, or two atoms of that metal, drawn at random from the perfect cell, and the difference is added to the initial-state shift. A defect's cell is aligned with the perfect one on the levels of the half of the atoms that lie furthest from the defect. The atoms described are any hydroxyl's O, the nearest metal to any H on metal and, where electrons are trapped, the nearby metal or pair of metals whose spheres gain most s electrons in r²SCAN. Beside an H, those must also match the metals that hold the electrons in our DFT code. If that leaves no O or no metal, the most changed one is added, which is that within 4 Å whose 1s level the defect moves most, up or down. In, Ga and Zn count as bonded to O within 2.65, 2.35 and 2.5 Å, and to H within 2.45, 2.2 and 2.25, and H to O within 1.3.", "film's_making": "The film is modelled by 8 cubic, periodic and stoichiometric cells of 162 atoms, with no surface and no hydrogen of their own. A learned potential cooled each from a melt, at 30 K/ps from 1,900 to 700 K, at no pressure. Most compositions were cooled more slowly, but those like this one then tend to crystallise. r²SCAN relaxed the cells to zero pressure, though a cube keeps a shear stress of about 1 GPa, and aged them: it put a vacancy (neutral, and +2) or a proton at each O, or a hydride beside each metal atom, relaxed, undid that and relaxed again, and kept any form that was over 0.04 eV lower with no O–O or metal–metal bond. A wider search can still find lower ones. A sputtered or ALD film isn't made so, and its structure may differ.", "known_errors": "An initial-state shift can have the wrong sign beside a defect: in our first 450 or so defects, r²SCAN's hole added 0.4 to 1.0 eV at a hydroxyl, and took 0.3 to 1.0 eV from a metal with trapped electrons, 0.2 ± 0.1 from a hydride's metal and 0.1 ± 0.2 from an O beside a vacancy. Beside a charged defect that was alone, with no free carriers, the shifts would be roughly 0.2 eV higher for each positive charge and lower for each negative one, which can be 100% of them, and that isn't added. The few drawn atoms leave the zero of the shifts with a hole unsure by about 0.04 eV, or 8% of a shift of 0.5 eV. In five defects' cells, a cutoff of 600 eV or four k-points moved r²SCAN's shifts by at most 0.01 eV, or 2% of their mean size. Between gases, such shifts were within about 5% of those of PySCF with all electrons, though each metal had only two or three gases. No larger cell was tried, and no second code has repeated a film.", "lab_check": "Against hydroxyls' measured O 1s shifts in eight crystalline hydroxides and oxyhydroxides, r²SCAN's were 14% (0.16 eV) off on average, mostly too small, which passes our bar of 25%. LAK's and HSE06's were 12% off. In amorphous InGaZnO₄, ZnGa₂O₄ and ZnAl₂O₄, seven separations of O 1s from a metal's line, less the same in that metal's own oxide, were 92% (0.23 eV) off in r²SCAN, which misses that bar, though the sources themselves scatter by 0.1 to 0.3 eV. The shifts of metal–metal bonds in GaSe and InSe had the right sign and were 33% too small, but are too few for a test. No shift at a vacancy or a hydride was checked.", "series": "XPS shifts: added H atoms in amorphous In–Ga–Zn oxide (In:Ga:Zn = 1:1:2)", "cell": {"name": "cell 6, site 156", "atoms_with_no_defect": "In18 Ga18 Zn36 O90", "side_Å": 12.8, "film's_density_g/cm³": 5.67}, "charge": "+1", "hydrogen_is": "a hydroxyl", "atoms_within_4_Å_of_the_defect_or_described_below,_by_their_numbers_in_this_cell,_xyz_in_Å": "H 162: 0.00 0.00 0.00; O 140: 0.71 -0.58 -0.34; O 153: -1.66 0.49 1.47; O 137: -1.05 2.05 -0.67; Ga 23: 1.59 0.19 -1.83; Zn 63: 1.63 -1.61 1.20; O 156: 0.94 1.61 1.88; Zn 41: 0.44 2.77 0.36; Ga 19: -0.31 0.50 2.77; In 16: -0.73 -2.73 -1.03; O 72: 0.18 0.54 -3.01; O 147: 0.44 -1.19 2.86; Ga 21: -2.08 2.22 0.87; O 152: -2.54 -1.90 -0.30; O 109: 0.15 -3.11 0.86; Zn 42: -1.41 1.69 -2.44; O 149: 2.24 1.89 -2.19; In 11: -3.14 -1.02 1.64; O 138: 2.49 -1.34 -2.39; O 95: 3.09 -0.74 2.10; Ga 26: -0.50 -2.77 2.60; O 118: -1.06 -2.05 -3.07; O 104: 3.88 0.55 -0.63", "atoms": [{"line": "O 1s of atom 140", "is": "a hydroxyl's O", "neighbours_(and_how_many_O_each_metal_has)": "Ga at 1.90 Å (4 O), Zn at 2.07 Å (5 O); H at 0.978 Å", "from_the_defect_Å": 0.98, "in_the_perfect_film": "Ga at 1.82 Å (4 O), Zn at 1.93 Å (5 O), In at 2.21 Å (6 O)", "moved_from_there_Å": 0.27, "initial-state_shift_in_r²SCAN_eV": 1.19, "of_which_the_change_from_the_perfect_film_eV": 1.63, "shift_with_the_hole_eV": {"r²SCAN": 1.99, "LAK": 2.17, "HSE06": 2.02}}, {"line": "Ga 2p of atom 23", "is": "the most changed metal within 4 Å", "neighbours": "O at 1.85, 1.86, 1.87 and 1.90 Å; nearest metal Zn at 2.85 Å", "from_the_defect_Å": 2.44, "in_the_perfect_film": "O at 1.82, 1.87, 1.89 and 1.90 Å; nearest metal Zn at 2.88 Å", "moved_from_there_Å": 0.13, "initial-state_shift_in_r²SCAN_eV": 0.24, "of_which_the_change_from_the_perfect_film_eV": 0.42, "shift_with_the_hole_eV": {"r²SCAN": 0.23, "LAK": 0.25, "HSE06": 0.26}}], "other_atoms_within_4_Å": {"columns": "the atom (and its neighbours), its distance from the defect in Å, its initial-state shift in r²SCAN, and the change in that from the perfect film, in eV", "rows": ["O 153 (InGa2) 2.27 -0.10 0.18", "O 137 (GaZn2) 2.40 -0.45 0.13", "Zn 63 (5 O) 2.59 0.07 0.30", "O 156 (Ga2Zn) 2.65 -0.08 0.00", "Zn 41 (4 O) 2.83 -0.01 0.08", "Ga 19 (4 O) 2.83 -0.26 0.10", "In 16 (5 O, was 6 O) 3.01 -0.06 0.25", "O 72 (InGaZn2) 3.07 -0.19 0.06", "O 147 (Ga2Zn) 3.13 -0.18 0.06", "Ga 21 (4 O) 3.16 -0.30 0.18", "O 152 (In3Zn) 3.18 0.28 0.02", "O 109 (In2GaZn) 3.23 -0.04 0.24", "Zn 42 (4 O) 3.29 0.01 0.07", "O 149 (Ga2Zn) 3.66 -0.22 0.08", "In 11 (6 O) 3.69 -0.04 -0.06", "O 138 (InGaZn2) 3.70 0.35 0.24", "O 95 (GaZn2) 3.81 -0.07 0.01", "Ga 26 (4 O) 3.84 -0.14 0.14", "O 118 (In4) 3.84 -0.25 0.07", "O 104 (GaZn2) 3.97 0.12 0.15"]}, "initial-state_shifts_in_r²SCAN_of_the_cell's_89_O_other_than_a_hydroxyl's": {"mean_change_from_the_perfect_film_of_the_12_within_4_Å_eV": 0.1, "greatest_eV": {"here": 1.32, "at_the_same_sites_in_the_perfect_film": 1.36}, "number_over_+0.8_eV": {"here": 3, "at_the_same_sites_in_the_perfect_film": 3}}, "rough_addition_to_the_shifts_beside_the_defect_if_it_were_alone,_with_no_background_or_free_carriers,_as_a_point_charge_in_the_film's_calculated_static_permittivity_eV": 0.23, "mean_seconds_for_one_hole_on_16_vCPUs,_with_the_last_two_starting_from_r²SCAN's_orbitals": {"the start in PBEsol": 262, "r²SCAN": 460, "LAK": 469, "HSE06": 2707}, "run_times": ["r²SCAN ground state, with core levels and field gradients, in VASP, 2 runs (162 to 163 atoms): 575 to 727 s each on 16 vCPUs (AMD EPYC).", "single points with a core hole in r²SCAN, then LAK, then HSE06, in VASP, 2 runs (163 atoms): 3,729 to 4,070 s each on 16 vCPUs (AMD EPYC, Intel Xeon).", "LAK ground state, with core levels and field gradients, in VASP (163 atoms): 664 s on 16 vCPUs (Intel Xeon).", "HSE06 ground state, with core levels and field gradients, in VASP (163 atoms): 4,260 s on 16 vCPUs (AMD EPYC)."]}